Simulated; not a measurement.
{"formula": "Sr4MgRh3O12", "space_group": "Im-3m", "property": "magnetic moments under pressure", "method": {"name": "r²SCAN, from cells of slightly less and more volume with the shape and atoms relaxed, at 0 K", "program": "dft", "known_error": "In our tests of r²SCAN on three strongly magnetic metals, the net moment's fall with pressure was within 12% of the measured one in two of them, but three times too small in YFe₂, and in 29 crystals whose d ln m/d ln V was 1 or more, another meta-GGA found no magnetic order in half, and typically differed by a factor of two in the rest."}, "notes": ["The remaining notes are on the crystal's structure and ground state.", "Without a U, r²SCAN can turn an insulating oxide or halide with moments into a metal.", "r²SCAN can give a metal moments that are too large, or that the real one lacks, and can choose the wrong order."], "caution": "Some of these results are doubtful; see the notes after them.", "values": {"log_moment_slope_with_log_volume": null, "hydrostatic_bulk_modulus_GPa": 151}, "structure": {"cell": {"a": 7.874}, "sites": [["Sr", "8c", 0.25, 0.25, 0.25], ["Mg", "2a", 0, 0, 0], ["Rh", "6b", 0, 0.5, 0.5], ["O", "12d", 0.25, 0, 0.5], ["O", "12e", 0.257, 0, 0]], "relaxed_in": "r²SCAN", "starting_structure": "a calculated one from the Alexandria database"}, "ground_state": {"method": "r²SCAN", "program": "dft", "energy_above_hull_meV_per_atom": 37, "magnetic_order": "ferromagnetic"}, "notes_on_the_results": {"notes": ["With 2% less and more volume (steps of 0.02 in ln V), and the shape and atoms relaxed, in the same magnetic order, the pressure changes by +3.11 and −2.93 GPa, which is a bulk modulus of 151 GPa.", "The integral of the spin density's size, which is 0.32 μB per atom, changes by −3.08% when squeezed and by +1.39% when stretched. Those make no single slope, as where the spin state changes. The squeezed side alone gives a d ln m/d ln V of 1.54 and the stretched side 0.70, and neither counts as a result.", "The remaining notes are on the crystal's structure and ground state.", "The ground state leaves out spin–orbit coupling, which is strong on Rh, and can change or remove the moments, and with them the order and any gap."]}, "run_times": {"this_property": ["r²SCAN relaxation in a fixed cell, 3 runs (20 atoms, 8×8×8 k-mesh, spin-polarised, 3 steps): 21 to 34 s each on 16 vCPUs (Intel Xeon), summing to 78 s."]}}